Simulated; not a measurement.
{"formula": "BaIr4In2Sn4", "space_group": "I-42m", "property": "elastic stiffness", "method": {"name": "r²SCAN, from the stresses under strains of about 1% with the atoms relaxed, at 0 K", "program": "dft", "known_error": "In our tests of r²SCAN on semiconductors and insulators without moments, the bulk modulus was typically 6% from the measured one (167 crystals), and the shear modulus 4%, mostly too high (57). The strained cells have tetrahedra with Blöchl's correction."}, "notes": ["The constants are the independent ones, in Voigt's notation, with x along a and y in the plane of a and b.", "The first three moduli are a polycrystal's, as Hill's means of Reuss's and Voigt's bounds, and they give the sound speeds and the Debye temperature. The hydrostatic bulk modulus is a single crystal's, in the limit of zero pressure. The minimum conductivity is Cahill's estimate of what vibrations alone would carry in the same solid fully disordered, at high temperature, and isn't the crystal's.", "An elastically stable crystal can still have unstable vibrations.", "The values leave out spin–orbit coupling.", "The remaining notes are on the crystal's structure and ground state.", "In an intermetallic compound, boride, carbide or silicide of a transition metal, the gap in r²SCAN can be too wide as well as too narrow.", "With spin–orbit coupling a gap in r²SCAN is usually too narrow, so it needn't be nearer the real one than the gap without."], "values": {"bulk_modulus_GPa": 122, "shear_modulus_GPa": 71.7, "young_modulus_GPa": 180, "poisson_ratio": 0.25, "elastically_stable": true, "elastic_constants_GPa": {"C11": 215, "C12": 51.4, "C13": 83.3, "C33": 241, "C44": 81.0, "C66": 51.5}, "density_g_per_cm3": 10.9, "hydrostatic_bulk_modulus_GPa": 121, "bulk_modulus_bounds_GPa": [121, 123], "shear_modulus_bounds_GPa": [70.4, 72.9], "universal_anisotropy_index": 0.19, "bulk_over_shear_modulus": 1.7, "young_moduli_along_x_y_z_GPa": [184, 184, 189], "linear_compressibilities_along_x_y_z_per_TPa": [3.13, 3.13, 1.99], "longitudinal_sound_speed_km_per_s": 4.46, "transverse_sound_speed_km_per_s": 2.56, "mean_sound_speed_km_per_s": 2.84, "debye_temperature_K": 301, "minimum_lattice_thermal_conductivity_W_per_m_K": 0.67}, "structure": {"cell": {"a": 7.13, "c": 9.623}, "sites": [["Ba", "2a", 0, 0, 0], ["Ir", "8i", 0.1635, 0.1635, 0.4125], ["In", "4c", 0, 0.5, 0], ["Sn", "8i", 0.1822, 0.1822, 0.698]], "relaxed_in": "r²SCAN", "starting_structure": "a calculated one, made by putting other elements into a structure from the Materials Project or the Crystallography Open Database and relaxing it with the learned potential PET-OMat"}, "ground_state": {"method": "r²SCAN", "program": "dft", "energy_above_hull_meV_per_atom": 0, "magnetic_order": "none"}, "notes_on_the_results": {"notes": ["The remaining notes are on the crystal's structure and ground state.", "Spin–orbit coupling takes the ground state's density of states at the Fermi level from 0.00 to 0.03 per eV per atom."]}, "run_times": {"this_property": ["r²SCAN relaxation in a fixed cell for the elastic constants, 4 runs (11 atoms, 10×10×10 k-mesh, 4 steps): 39 to 75 s each on 16 vCPUs, summing to 3.9 min."]}}